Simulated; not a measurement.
{"formula": "Mg3ZrTi2N6", "space_group": "C2/m", "property": "electronic permittivity and Born charges", "method": {"name": "HSE06 perturbation theory, with the ions held, on the structure from r²SCAN", "program": "dft", "known_error": "In our tests of HSE06 on 19 crystals without moments, the electronic permittivity was typically 2% from the measured one, and at worst 35% too low."}, "notes": ["The indices and the reflectance, at normal incidence, hold well below the gap and above the vibrations, and the polarisability is by Clausius and Mossotti's relation. A single permittivity is a mean over directions, and the single index and the reflectance follow from the mean electronic permittivity. The principal indices are listed lowest first, and the birefringence is their spread.", "Tensors have x along a and y in the plane of a and b, and a Born tensor is that of the atom at its site's listed position, with a row for each direction of the field. An element's sites are numbered in the structure's order."], "caution": "Some of these results are doubtful; see the notes after them.", "structure": {"cell": {"a": 5.337, "b": 9.25, "c": 5.338, "beta": 109.42}, "sites": [["Mg", "2a", 0, 0, 0], ["Mg", "4g", 0, 0.3308, 0], ["Zr", "2d", 0, 0.5, 0.5], ["Ti", "4h", 0, 0.1667, 0.5], ["N", "4i", 0.2332, 0, 0.7341], ["N", "8j", 0.2505, 0.1723, 0.2684]], "relaxed_in": "r²SCAN", "starting_structure": "a calculated one from the Alexandria database"}, "values": {"electronic_permittivity": 8.07, "refractive_index": 2.84, "principal_refractive_indices": [2.484, 3.003, 3.005], "birefringence": 0.52, "reflectance_below_the_gap": 0.23, "electronic_polarisability_Å3_per_formula_unit": 20.8, "electronic_permittivity_tensor": [[9.03, 0, 0], [0, 9.02, 0], [0, 0, 6.17]], "born_charges_e": [{"site": "Mg1", "mean": 2.3, "tensor": [[1.73, 0, 0.06], [0, 2.07, 0], [0, 0, 3.11]]}, {"site": "Mg2", "mean": 2.3, "tensor": [[1.98, 0, -0.03], [0, 1.82, 0], [0, 0, 3.11]]}, {"site": "Zr", "mean": 5.35, "tensor": [[6.62, 0, 0], [0, 6.65, 0], [-0.06, 0, 2.77]]}, {"site": "Ti", "mean": 5.41, "tensor": [[6.64, 0, 0], [0, 6.6, 0], [0.03, 0, 2.98]]}, {"site": "N1", "mean": -3.86, "tensor": [[-4.04, 0, -0.24], [0, -4.47, 0], [-0.15, 0, -3.07]]}, {"site": "N2", "mean": -3.84, "tensor": [[-4.38, -0.2, 0.12], [-0.18, -4.15, -0.2], [0.08, -0.12, -2.98]]}]}, "ground_state": {"method": "r²SCAN", "program": "dft", "energy_above_hull_meV_per_atom": 27, "magnetic_order": "none"}, "notes_on_the_results": {"notes": ["Where the gap without exact exchange is narrow or closed, as it is here, HSE06's electronic permittivity can be far off.", "The structure's stability wasn't tested in HSE06. In r²SCAN a vibration at Γ is imaginary, at 46i cm⁻¹.", "The remaining notes are on the crystal's structure and ground state.", "At its size, the gap in r²SCAN is typically 20 to 40% too narrow, by our tests, and can be under half the real one."]}, "run_times": {"this_property": ["HSE06 single point (12 atoms, 36 k-points): 26 s on 16 vCPUs (AMD EPYC).", "HSE06 DFPT permittivity and Born charges with their ground state, 2 runs (12 atoms): 7.3 min (36 k-points) and 22 min (135 k-points) on 16 vCPUs.", "r²SCAN DFPT permittivity and Born charges with their ground state, 2 runs (12 atoms): 40 s (36 k-points) and 3.0 min (5×5×5 k-mesh, 6×6×6 k-mesh for the field's response in a reduced basis) on 16 vCPUs (AMD EPYC).", "Together these used 8.9 vCPU-hours."]}}